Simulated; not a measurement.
{"formula": "CaNi2Rh3", "space_group": "P6/mmm", "property": "orbital make-up of the electronic states", "method": {"name": "r²SCAN, with Löwdin's projections of the states", "program": "our DFT code", "known_error": "In our tests on 61 crystals, our DFT code and VASP agreed within 0.05 eV on a centre and 1 point on a share nine times in ten, but another choice of orbitals often changes a share by 10 to 60% of itself, and typically moves a centre by 0.1 eV, or by 0.3 for an early metal's d and 0.7 for a metal's p."}, "notes": ["Our DFT code projects the states on free atoms' orbitals, made orthogonal by Löwdin's method, and our own script averages over energy, so counts and shares are approximate.", "A shell's centre is the mean energy of the middle 80% of its filled states, over all its element's atoms, and its marks are the means around their 10% and 90% points. Its count includes its share of the bonds, so a formally empty shell has one too.", "Energies are from the Fermi level, and states are counted down to −12 eV. A shell may have gaps between its marks, so its centre is a mean and needn't be a level. Weight in a distant band can pull a mark far out, and the centre too.", "Densities of states are of both spins, and are converged to about 5%, except beside narrow peaks and in dips. Those at the Fermi level are averaged over about 0.1 eV, so beside a steep edge they take in its tail.", "The rest of the states lies in shells that aren't named, such as most elements' outer s, or in no orbital, as between the atoms. Most metals' empty p shells aren't projected on, so their neighbours' counts and shares take in part of that weight.", "The empty d shell of Ca is projected on for the shares, and not for the counts.", "The d shell of Ca is wide enough to take in part of the neighbours' states, so its weight at the Fermi level can be too high."], "structure": {"cell": {"a": 5.192, "c": 3.974}, "sites": [["Ca", "1a", 0, 0, 0], ["Ni", "2c", "1/3", "2/3", 0], ["Rh", "3g", 0.5, 0, 0.5]], "relaxed_in": "r²SCAN", "starting_structure": "a calculated one from the Alexandria database"}, "values": {"filled_shells": {"Ni 3d": {"electrons_per_atom": 8.8, "centre_eV": -1.68, "lower_mark_eV": -3.6, "upper_mark_eV": -0.5}, "Rh 4d": {"electrons_per_atom": 8.4, "centre_eV": -2.57, "lower_mark_eV": -4.7, "upper_mark_eV": -0.5}}, "states_at_the_fermi_level_per_eV_per_atom": 1.04, "mean_states_per_eV_per_atom_in_ranges_from_the_fermi_level": {"−1.5 to 0 eV": 1.93, "−0.3 to 0 eV": 1.19, "0 to 0.3 eV": 0.95, "0 to 1.5 eV": 0.66}, "shares_at_the_fermi_level_percent": {"Rh 4d": 55, "Ni 3d": 35, "Ca 3d": 2, "the rest": 8}, "states_at_the_fermi_level_per_eV_per_atom_of_its_element": {"Ca 3d": 0.15, "Ni 3d": 1.1, "Rh 4d": 1.13}}, "ground_state": {"method": "r²SCAN", "program": "our DFT code", "energy_above_hull_meV_per_atom": 96, "magnetic_order": "none"}, "notes_on_the_results": {"notes": ["Within 1.5 eV of the Fermi level the density of states, per eV and atom and averaged over about 0.1 eV, is highest (3.12) at −0.80 eV. It stays above half of that from −1.23 to −0.33 eV. Within 1.5 eV of the Fermi level it is lowest (0.34) at +1.35 eV."]}, "run_times": {"this_property": ["Our DFT code, r²SCAN single point with density of states, 2 runs (6 atoms, 576 k-points, 3,825-point k-mesh for the density of states): 28 to 30 s each on 4 vCPUs (AMD EPYC).", "Of these, the runs added for the analysis of the shells (methods run: r²SCAN) used 1.9 vCPU-minutes.", "Of these, the runs added for the analysis of the Fermi level (methods run: r²SCAN) used 2.0 vCPU-minutes.", "A calculation may also rest on runs that weren't added for it."]}}